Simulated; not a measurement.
{"formula": "Ga3Al2P3S3", "space_group": "Pmm2", "property": "dielectric response", "method": {"name": "r²SCAN perturbation theory, at 0 K", "program": "dft", "known_error": "In our tests against measurements, in r²SCAN, electronic permittivities of main-group and closed-shell compounds were typically 4% too high (65 crystals), and static ones under 20 were 4% off (85, mostly measured at room temperature)."}, "notes": ["The indices and the reflectance, at normal incidence, hold well below the gap and above the vibrations, and the polarisability is by Clausius and Mossotti's relation. A single permittivity is a mean over directions, and the single index and the reflectance follow from the mean electronic permittivity. The principal indices are listed lowest first, and the birefringence is their spread.", "Tensors have x along a and y in the plane of a and b, and a Born tensor is that of the atom at its site's listed position, with a row for each direction of the field. An element's sites are numbered in the structure's order.", "The listed frequencies are harmonic, at Γ and transverse, with each degenerate set given once. Stability away from Γ wasn't calculated.", "The static permittivity is for a cell that keeps its shape, so it leaves out any part from a piezoelectric strain.", "The remaining notes are on the crystal's structure and ground state.", "The gap in r²SCAN is typically 20 to 30% too narrow, by our tests."], "caution": "Some of these results are doubtful; see the notes after them.", "values": {"static_permittivity": 9.19, "electronic_permittivity": 6.55, "ionic_permittivity": 2.64, "refractive_index": 2.56, "principal_refractive_indices": [2.493, 2.574, 2.61], "birefringence": 0.117, "reflectance_below_the_gap": 0.192, "electronic_polarisability_Å3_per_formula_unit": 36.1, "static_permittivity_tensor": [[10.1, 0, 0], [0, 8.56, 0], [0, 0, 8.94]], "electronic_permittivity_tensor": [[6.81, 0, 0], [0, 6.21, 0], [0, 0, 6.63]], "born_charges_e": [{"site": "Ga1", "mean": 1.9, "tensor": [[2.1, 0, 0], [0, 1.53, 0], [0, 0, 2.07]]}, {"site": "Ga2", "mean": 2.17, "tensor": [[2.22, 0, 0], [0, 1.9, 0.11], [0, -0.15, 2.4]]}, {"site": "Al", "mean": 2.67, "tensor": [[2.67, 0, 0], [0, 3.22, 0.68], [0, -0.72, 2.12]]}, {"site": "P1", "mean": -1.81, "tensor": [[-2.01, 0, 0], [0, -1.43, 0], [0, 0, -1.98]]}, {"site": "P2", "mean": -1.88, "tensor": [[-1.99, 0, 0], [0, -1.69, 0.04], [0, 0.32, -1.96]]}, {"site": "S1", "mean": -2.0, "tensor": [[-1.08, 0, 0], [0, -3.62, 0], [0, 0, -1.31]]}, {"site": "S2", "mean": -2.01, "tensor": [[-2.4, 0, 0], [0, -1.67, -0.8], [0, -0.35, -1.96]]}], "infrared_active_frequencies_cm-1": [82, 92, 106, 121, 121, 123, 141, 166, 187, 188, 229, 296, 297, 346, 352, 358, 362, 364, 369, 374, 377, 386, 416, 439, 506, 517], "permittivity_that_each_adds": [0.23, 0.02, 0.05, 0.02, 0.06, 0.05, 0.08, 0.01, 0.08, 0.02, 0.02, 0.12, 0.0, 0.15, 0.12, 0.07, 0.05, 0.0, 0.41, 0.34, 0.18, 0.0, 0.16, 0.14, 0.04, 0.23], "other_optical_frequencies_cm-1": [70, 126, 369, 372], "highest_polar_longitudinal_frequency_cm-1": 552}, "structure": {"cell": {"a": 3.784, "b": 11.364, "c": 5.423}, "sites": [["Ga", "1a", 0, 0, 0], ["Ga", "2h", 0.5, 0.1678, 0.492], ["Al", "2g", 0, 0.344, 0.9824], ["P", "1c", 0.5, 0, 0.7445], ["P", "2g", 0, 0.1737, 0.2393], ["S", "1b", 0, 0.5, 0.2175], ["S", "2h", 0.5, 0.3362, 0.7348]], "relaxed_in": "r²SCAN", "starting_structure": "a calculated one, made by putting other elements into a structure from the Materials Project or the Crystallography Open Database and relaxing it with the learned potential PET-OMat"}, "ground_state": {"method": "r²SCAN", "program": "dft", "energy_above_hull_meV_per_atom": 37, "magnetic_order": "none"}, "notes_on_the_results": {"notes": ["The k-mesh may be coarse for the vibrations. It wasn't refined further, since a small error in their forces would change the static permittivity by under 4%.", "Of the 2.64 that the ions add to the mean permittivity, 0.41 comes from the vibration at 369 cm⁻¹ (kinetic energy 42% S, 39% Al and 15% P), 0.34 from that at 374 cm⁻¹ (71% P and 25% Ga) and 0.23 from that at 82 cm⁻¹ (73% S and 17% Ga). The polar vibrations' mean frequency, weighted by what each adds and taken over inverse squares, is 193 cm⁻¹.", "The lowest optical vibration's kinetic energy is 45% Ga, 21% S, 17% Al and 17% P, and the highest one's 53% Al and 46% S."]}, "run_times": {"this_property": ["r²SCAN DFPT Γ-point phonons, permittivity and Born charges with their ground state (11 atoms, 64 k-points, further k-points of its own for the field's response): 59 s on 16 vCPUs (Intel Xeon)."]}}